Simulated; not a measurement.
{"formula": "NaLiHSiB3O8", "space_group": "P2_1/c", "property": "relaxed structure and ground state", "method": {"name": "BLYP", "program": "dft", "in_general": "The crystal is relaxed with density functional theory in a plane-wave PAW code, using BLYP, a GGA functional, with spin. DFT starts from a learned potential's guess (PET-MAD or PET-OMat) where that lies near the starting structure, and from the starting structure too where the guess goes far. A few collinear magnetic orders are tried wherever a moment survives, and the relaxation keeps the starting symmetry unless such an order lowers it. All this is at 0 K, for perfectly ordered crystals, without zero-point energy, spin–orbit coupling, a Hubbard U or long-range dispersion forces."}, "structure": {"cell": {"a": 6.902, "b": 14.054, "c": 7.877, "beta": 124.53}, "sites": [["Na", "4e", 0.021, 0.0076, 0.2447], ["Li", "4e", 0.464, 0.2037, 0.1173], ["H", "4e", 0.3143, 0.614, 0.072], ["Si", "4e", 0.0374, 0.7473, 0.7095], ["B", "4e", 0.2392, 0.1532, 0.6834], ["B", "4e", 0.313, 0.6518, 0.5849], ["B", "4e", 0.4676, 0.0063, 0.7231], ["O", "4e", 0.0404, 0.1553, 0.7103], ["O", "4e", 0.1231, 0.6599, 0.3632], ["O", "4e", 0.1892, 0.2208, 0.5173], ["O", "4e", 0.2546, 0.0525, 0.6234], ["O", "4e", 0.2649, 0.7142, 0.7098], ["O", "4e", 0.3168, 0.5478, 0.6429], ["O", "4e", 0.4601, 0.1773, 0.876], ["O", "4e", 0.4689, 0.5914, 0.185]], "relaxed_in": "BLYP", "starting_structure": "a measured one from the Crystallography Open Database", "before_relaxation": {"space_group": "P2_1/c", "cell": {"a": 6.762, "b": 13.802, "c": 7.688, "beta": 124.09}, "sites": [["Na", "4e", 0.0267, 0.0094, 0.2456], ["Li", "4e", 0.462, 0.1995, 0.1383], ["H", "4e", 0.301, 0.6007, 0.064], ["Si", "4e", 0.0378, 0.7461, 0.7048], ["B", "4e", 0.2096, 0.1602, 0.6623], ["B", "4e", 0.308, 0.6507, 0.584], ["B", "4e", 0.471, 0.0022, 0.714], ["O", "4e", 0.0267, 0.1517, 0.7127], ["O", "4e", 0.115, 0.6584, 0.3491], ["O", "4e", 0.1843, 0.2241, 0.5105], ["O", "4e", 0.2543, 0.0506, 0.6239], ["O", "4e", 0.2673, 0.7182, 0.7102], ["O", "4e", 0.3154, 0.544, 0.648], ["O", "4e", 0.4511, 0.1725, 0.8802], ["O", "4e", 0.4701, 0.5949, 0.1638]]}}, "values": {"volume_Å3_per_atom": 10.49, "density_g_per_cm3": 2.32, "formation_energy_eV_per_atom": -2.427, "band_gap_eV": 5.18, "least_direct_gap_eV": 5.18, "magnetic_order": "none"}, "measured": ["Measured at 298 K: a = 6.762 Å, b = 13.802 Å, c = 7.688 Å and β = 124.09° (Whitfield et al., Acta Crystallographica B, 2007; COD 2102838). The relaxed volume is 5.9% larger. In the measured cell, the relaxed fractional coordinates put every atom within 0.20 Å of its measured place."], "notes_on_the_results": {"notes": ["Relaxed NaLiHSiB₃O₈: space group P2_1/c, 60 atoms in the primitive cell, 10.49 Å³ per atom, 2.32 g/cm³", "Neighbours: Na has 6 O at 2.31 to 2.77 Å. Li has 4 O at 1.91 to 2.08 Å [LiO₄ tetrahedron, angles 102 to 119°; 1 more O at 2.65 Å]. H has 1 O at 0.98 Å, and faces 1 O at 2.26 Å (O–H···O 174°). Si has 4 O (1 at 1.63, 2 at 1.64 and 1 at 1.66 Å) [SiO₄ tetrahedron, angles 106 to 114°]. B1 and B2 have 4 O at 1.46 to 1.53 Å. B3 has 3 O (1 at 1.37, 1 at 1.38 and 1 at 1.41 Å). O1 and O2 have 1 B at 1.48 to 1.50 Å, 1 Si at 1.64 to 1.66 Å (B–O–Si 126 to 130°) and 1 Na at 2.31 to 2.39 Å. O3 and O5 have 1 B at 1.49 Å, 1 Si at 1.63 to 1.64 Å (B–O–Si 137 to 138°) and 1 Li at 1.91 to 1.95 Å. O4 and O6 have 2 B at 1.37 to 1.53 Å (118 to 120° apart) and 2 Na at 2.54 to 2.77 Å. O7 has 2 B at 1.46 Å (122° apart) and 1 Li at 1.92 Å. O8 has 1 H at 0.98 Å, 1 B at 1.41 Å and 1 Li at 2.08 Å. The shortest Li–Si distance is 2.98 Å, Na–B 3.06 Å, Na–Si 3.51 Å, Na–Na 3.70 Å and Si–Si 3.94 Å.", "DFT ends in this structure both from the starting structure and from a learned potential's guess.", "Formation energy: −2.427 eV per atom, from bcc Na (space group Im-3m), bcc Li (space group Im-3m), H₂ molecules, Si (space group Fd-3m), α-rhombohedral B (space group R-3m) and O₂ molecules.", "Magnetism: no moments survive from a start with parallel spins.", "Band gap (BLYP): 5.18 eV, direct, at Γ."]}, "run_times": {"this_calculation": ["The learned potential PET-MAD, first guess at the structure, which DFT may not use (60 atoms): 22 s on 4 vCPUs (AMD EPYC).", "BLYP single point, 3 runs (60 atoms): from 10 s to 60 s (both of those: 18 k-points, spin-polarised) on 16 vCPUs, summing to 95 s.", "BLYP relaxation, 2 runs (60 atoms): 25 s (18 k-points, 9 steps) and 29 s (12 k-points, 8 steps) on 16 vCPUs.", "BLYP single point with band energies, 2 runs (60 atoms, 18 k-points): 18 s (bands at 7 k-points) and 19 s (bands at 72 k-points) on 16 vCPUs (AMD EPYC).", "Together these used 51 vCPU-minutes."]}}